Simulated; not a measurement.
{"formula": "Y4FeAl", "space_group": "C2/m", "property": "altermagnetism and spin splitting", "method": {"name": "r²SCAN", "program": "dft", "known_error": "Its classing of a given order agreed with a second analysis for all 137 antiferromagnets in our tests, so it is as sure as the calculated order and structure."}, "notes": ["These values belong to the calculated collinear order, which may well not be the real one, and another order would have others.", "The remaining notes are on the crystal's structure and ground state.", "r²SCAN puts the magnetic metals Cr, Fe and Co too low in energy beside many of their compounds, so one that has been made can seem unstable, most of all where that element is among its competing phases.", "r²SCAN can give a metal moments that are too large, or that the real one lacks, and can choose the wrong order."], "caution": "The crystal's structure or ground state is in some doubt; see the notes after the results.", "structure": {"cell": {"a": 16.527, "b": 5.607, "c": 7.661, "beta": 117.25}, "sites": [["Y", "4i", 0.0198, 0, 0.7257], ["Y", "4i", 0.1672, 0, 0.2163], ["Y", "4i", 0.3485, 0, 0.0833], ["Y", "4i", 0.384, 0, 0.5899], ["Fe", "4g", 0, 0.3055, 0], ["Al", "4i", 0.1915, 0, 0.6531]], "relaxed_in": "r²SCAN", "starting_structure": "a calculated one from the Alexandria database"}, "values": {"is_altermagnet": false, "largest_spin_moment_within_a_sphere_μB": 2.26}, "ground_state": {"method": "r²SCAN", "program": "dft", "energy_above_hull_meV_per_atom": 87, "magnetic_order": "antiferromagnetic"}, "notes_on_the_results": {"notes": ["In the calculated order, spins are parallel out to 7.97 Å, and opposed in all of the Fe–Fe pairs at 8.29 Å and in all at 8.33 Å. The real crystal's pattern can be another.", "It isn't an altermagnet, since a translation takes one spin's atoms to the other's, which makes the two spins' bands the same at every k-point. None of the orders that were searched is one.", "The remaining notes are on the crystal's structure and ground state.", "The crystal's relaxation began in space group C2/c with 12 atoms in the primitive cell, and didn't keep that symmetry.", "The pattern of the opposed spins is in doubt, since the order that was lowest in rougher runs seems to lack a change of structure by which the ground state gained."]}}